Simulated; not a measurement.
{"formula": "YIrO4", "space_group": "P2_1/c", "property": "refractive index and optical absorption", "method": {"name": "r²SCAN by independent particles, moved to HSE06's gap, without excitons, local fields, phonons or spin–orbit coupling", "program": "dft", "known_error": "In our test on PbTe, whose gap spin–orbit coupling nearly closes, this method falsely made it a solar cell of 28% efficiency."}, "notes": ["Spin–orbit coupling, which is left out, may change the gap and this spectrum.", "The onsets share the error of HSE06's gap. In our one test on a magnet of a 4d or 5d metal HSE06's gap was about 2 eV wider than the measured one, and in 44 magnetic insulators of 3d metals it missed by 0.7 eV on average.", "Coordinates of k are in the reciprocal axes of the conventional cell.", "The remaining notes are on the crystal's structure and ground state.", "The ground state's two gaps alone don't show whether spin–orbit coupling has inverted the bands.", "The magnetic orders were compared without spin–orbit coupling, which is strong on Ir, and can change which is lowest.", "r²SCAN can choose the wrong magnetic order, or give one to a crystal that really has none."], "caution": "Some of these results are doubtful; see the notes after them.", "structure": {"cell": {"a": 7.523, "b": 5.334, "c": 7.336, "beta": 98.94}, "sites": [["Y", "4e", 0.1524, 0.2204, 0.392], ["Ir", "4e", 0.338, 0.7292, 0.1994], ["O", "4e", 0.1121, 0.5257, 0.1763], ["O", "4e", 0.1873, 0.0123, 0.1205], ["O", "4e", 0.3327, 0.6228, 0.9445], ["O", "4e", 0.4399, 0.0976, 0.8049]], "relaxed_in": "r²SCAN", "starting_structure": "a calculated one from the Alexandria database"}, "values": {"refractive_index_at_long_wavelengths": 3.29, "electronic_permittivity": 10.8, "refractive_index_at_589_nm": 3.47, "refractive_index_at_589_nm_by_polarisation": {"along b": 2.81, "at 33° from a": 3.64, "at 41° from c": 4.04}, "birefringence_at_long_wavelengths": 0.48, "birefringence_at_589_nm": 1.225, "abbe_number": null, "onset_of_direct_absorption_at_1_per_μm_eV": 1.31, "onset_above_band_gap_eV": 0.11, "onset_of_direct_absorption_at_10_per_μm_eV": 1.47, "direct_absorption_at_589_nm_per_μm": 52, "efficiency_of_an_ideal_solar_cell_0.5_μm_thick_by_direct_absorption_percent": 29.3}, "ground_state": {"method": "r²SCAN", "program": "dft", "energy_above_hull_meV_per_atom": 11, "magnetic_order": "antiferromagnetic"}, "notes_on_the_results": {"notes": ["Spin–orbit coupling takes much of r²SCAN's gap, so this spectrum, which lacks it, may be far from the real one.", "Every transition is moved up by 1.08 eV, which makes the least direct gap 1.31 eV, as in HSE06. The band gap in HSE06 is 1.19 eV, and without phonons nothing is absorbed between the two.", "The transition across r²SCAN's least direct gap, at the zone-boundary point k = (0.5, 0, −0.5), is forbidden or nearly so: its Kane energy 2|p|²/m is under 0.01 eV. No transition at that point up to 3.0 eV higher has a mean Kane energy of 1 eV.", "The polarisations' onsets lie close together: their spread, from where one reaches 1 per μm to where all do, is 0.03 eV.", "Up to 8 eV, the mean ε₂, smoothed, has peaks of 16 at 1.9 eV and 5.8 at 4.3 eV.", "Light of 589 nm lies above the direct gap, so the index there is the real part of a complex one, which we haven't tested and which can change fast with the wavelength. The mean index doesn't rise from 656 nm to 486, where it is 3.88 and 1.43, so it has no Abbe number.", "Sunlight (AM1.5G) offers 40.3 mA/cm² above the band gap of 1.19 eV, of which a film 500 nm thick on a mirror, with no reflection at its front, absorbs 35.5 by direct transitions. With only the radiative loss of a perfect absorber with that gap, a film's efficiency would be 29.3%. That is as uncertain as the absorption near the edge.", "The shift exceeds the gap that it corrects, so the strength of the absorption near the edge is uncertain. Where that absorption is strong, the index is uncertain too, even at long wavelengths. In a magnet one shift for all transitions is crude, and those within an ion's own shell, which colour many such crystals, are missing. If p, d or f levels of Ir form a band edge, spin–orbit coupling mixes them, which can brighten a weak or forbidden transition, though not one that parity forbids.", "HSE06 can hold up moments and open a false gap in a compound of a 4d or 5d metal that is really a metal, as many ruthenates and molybdates are.", "The remaining notes are on the crystal's structure and ground state.", "Without a U, the gap in r²SCAN of a compound with moments on an open d shell can be several times too narrow.", "By the formula's charges, its Ir has four 5d electrons, and in an octahedron spin–orbit coupling usually leaves such an ion with no moment (J = 0). So the real crystal may well have no moments on Ir, and no order of them. In our tests K₂OsBr₆ and Ba₂YIrO₆ kept their moments even with the coupling, though both are really non-magnetic (Warzanowski et al., doi:10.1103/PhysRevB.108.125120, 2023; and Hammerath et al., arXiv:1707.06027, 2017)."]}, "run_times": {"this_property": ["HSE06 single point with band energies (24 atoms, 24 k-points, bands at 4 k-points, spin-polarised): 11 min on 16 vCPUs (Intel Xeon).", "r²SCAN single point with independent-particle optics, 2 runs (24 atoms, 128 k-points, spin-polarised): 2.0 min (1 k-point for the optics, 68 empty bands) and 19 min (106 empty bands) on 16 vCPUs.", "Together these used 8.6 vCPU-hours."]}}